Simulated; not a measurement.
{"formula": "InAlSn", "space_group": "F-43m", "property": "Bader charges", "method": {"name": "r²SCAN, with Bader's analysis of the density", "program": "our DFT code", "known_error": "In our tests on over 100 crystals, our DFT code's and VASP's mean charges of an element differed by 0.01 e in the median, and by about 0.3 e at most, in perchlorates, where our DFT code's match a calculation with all the electrons."}, "notes": ["A Bader charge is not an oxidation state: in a salt it's usually smaller, and in an alloy it also counts how the atoms share the space.", "Our own script averages the atoms' charges, and gives any maximum of the density on a bond between two like atoms of a non-metal or metalloid to those atoms.", "Electrons between the atoms, as in an electride, count as an atom's unless the density has a maximum there.", "The values leave out spin–orbit coupling.", "The remaining notes are on the crystal's structure and ground state.", "r²SCAN puts grey tin, the reference for Sn, about 0.1 eV per atom too far below white tin, the metal (against the real difference in Mehl et al., arXiv:2010.07168). So a metal's formation energy can be about 0.1 eV too high for each Sn atom, as our fit to measured intermetallics also finds, with a wide scatter. That changes its energy above the hull only where elemental Sn is a competing phase."], "structure": {"cell": {"a": 6.775}, "sites": [["In", "4a", 0, 0, 0], ["Al", "4c", 0.25, 0.25, 0.25], ["Sn", "4b", 0.5, 0.5, 0.5]], "relaxed_in": "r²SCAN", "starting_structure": "a calculated one from the Alexandria database"}, "values": {"mean_charges_e": {"In": -0.07, "Al": 0.56, "Sn": -0.49}, "mean_basin_volumes_Å3": {"In": 28.0, "Al": 16.8, "Sn": 32.9}}, "ground_state": {"method": "r²SCAN", "program": "our DFT code", "energy_above_hull_meV_per_atom": 125, "magnetic_order": "none"}, "run_times": {"this_property": ["Our DFT code, r²SCAN single point with Bader charges (3 atoms, 14×14×14 k-mesh): 12 s on 4 vCPUs (Intel Xeon)."]}}